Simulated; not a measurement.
{"formula": "ZnFeP2O7", "space_group": "P-1", "property": "orbital make-up of the electronic states", "method": {"name": "r²SCAN+U (U = 2.5 eV on Fe), with Löwdin's projections of the states", "program": "our DFT code", "known_error": "In our tests on eleven compounds of Cr to Ni, VASP's U, which acts on other orbitals than our DFT code's, gave the d states 1 to 9 points more of the valence edge, in one made the lowest empty state another band's, and moved the d states' centre up by up to 0.4 eV and the anion's p down by up to 0.6 in the five where those were compared, while another choice of orbitals often changes a share by 10 to 60% of itself."}, "notes": ["Our DFT code projects the states on free atoms' orbitals, made orthogonal by Löwdin's method, and our own script averages over energy, so counts and shares are approximate.", "A shell's centre is the mean energy of the middle 80% of its filled states, over all its element's atoms, and its marks are the means around their 10% and 90% points. Its count includes its share of the bonds, so a formally empty shell has one too.", "What a shell has below the lowest energy that is counted, as in the 2s bands of N, O and F, is left out, so its count can be short.", "In our tests against measurement (in arXiv:1505.05245 and arXiv:2007.11150), r²SCAN put the d states of Zn and Cd 1.6 to 3.2 eV too high.", "Energies are from the valence-band top, and states are counted down to −12 eV, or −17 for Zn 3d. A shell may have gaps between its marks, so its centre is a mean and needn't be a level. Weight in a distant band can pull a mark far out, and the centre too.", "The U lowers the filled states of the shell that it acts on and raises the empty ones, so these figures depend on its size.", "The shares of the highest filled and the lowest empty state are means over any states that are degenerate with them. Those within 0.3 eV can differ, since a flatter band nearby can outweigh that state.", "The rest of the states lies in shells that aren't named, such as most elements' outer s, or in no orbital, as between the atoms. At the lowest empty state it is so large that the named shells are a poor description. Most metals' empty p shells aren't projected on, so their neighbours' counts and shares take in part of that weight.", "The remaining notes are on the crystal's structure and ground state.", "In our tests on oxides, the gap in r²SCAN with a U missed measured ones by 0.5 eV on average, and was about as often too wide as too narrow.", "r²SCAN+U can choose the wrong magnetic order, or give one to a crystal that really has none."], "caution": "The crystal's structure or ground state is in some doubt; see the notes after the results.", "structure": {"cell": {"a": 5.554, "b": 6.318, "c": 7.366, "alpha": 82.27, "beta": 86.44, "gamma": 72.38}, "sites": [["Zn", "2i", 0.1776, 0.3455, 0.3446], ["Fe", "2i", 0.2337, 0.8444, 0.8056], ["P", "2i", 0.2795, 0.8024, 0.3898], ["P", "2i", 0.3032, 0.3177, 0.9081], ["O", "2i", 0.1158, 0.6456, 0.4275], ["O", "2i", 0.1239, 0.0431, 0.3315], ["O", "2i", 0.1387, 0.5509, 0.8333], ["O", "2i", 0.1829, 0.1367, 0.8935], ["O", "2i", 0.3958, 0.3124, 0.0997], ["O", "2i", 0.4443, 0.7232, 0.2148], ["O", "2i", 0.4481, 0.7839, 0.5509]], "relaxed_in": "r²SCAN+U (U = 2.5 eV on Fe)", "starting_structure": "a calculated one from the Materials Project"}, "values": {"filled_shells": {"Zn 3d": {"electrons_per_atom": 10.0, "centre_eV": -5.3, "lower_mark_eV": -6.7, "upper_mark_eV": -3.4}, "Fe 3d": {"electrons_per_atom": 6.2, "centre_eV": -3.14, "lower_mark_eV": -6.1, "upper_mark_eV": -0.2}, "P 3p": {"electrons_per_atom": 0.9, "centre_eV": -6.71, "lower_mark_eV": -8.6, "upper_mark_eV": -3.6}, "O 2p": {"electrons_per_atom": 5.0, "centre_eV": -4.55, "lower_mark_eV": -8.0, "upper_mark_eV": -2.1}}, "shares_within_0.3_eV_of_the_valence_band_top_percent": {"Fe 3d": 92, "O 2p": 6, "the rest": 1}, "shares_within_0.3_eV_of_the_conduction_band_bottom_percent": {"Fe 3d": 86, "O 2p": 3, "P 3p": 1, "the rest": 10}, "shares_of_the_highest_filled_state_percent": {"Fe 3d": 92, "O 2p": 7, "the rest": 1}, "shares_of_the_lowest_empty_state_percent": {"Fe 3d": 25, "O 2p": 2, "the rest": 73}}, "ground_state": {"method": "r²SCAN+U", "program": "our DFT code", "energy_above_hull_meV_per_atom": 6, "magnetic_order": "antiferromagnetic"}, "notes_on_the_results": {"notes": ["The remaining notes are on the crystal's structure and ground state.", "The electrons with a U may settle in several states, and this is the lowest that a search found in this cell."]}, "run_times": {"this_property": ["Our DFT code, r²SCAN+U single point with density of states (44 atoms, 60 k-points, 560-point k-mesh for the density of states, spin-polarised): 20 min on 16 vCPUs (Intel Xeon)."]}}